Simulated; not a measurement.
{"stack_from_the_bottom_up": "Ta-terminated rock-salt TaN(111) | Al(111)", "subject": "The electrical resistance and the adhesion of a clean, sharp join of two conductors, as at the floor of a via in a chip's wiring.", "series": ["Sharp joins of Al and rock-salt TaN (what changes is their faces or their orientation, and with those the strains of the match)", "Sharp joins with Ta-terminated rock-salt TaN(111) (what changes is the other conductor, and with it the match of the lattices)", "Sharp joins with Al(111) (what changes is the other conductor, and with it the match of the lattices)"], "method": {"structure": "Plane-wave PAW r²SCAN in our DFT code, at 0 K, with a smooth cutoff centred on 510 eV and no spin–orbit coupling. The slab has 184 atoms and 110 Å², with vacuum beyond it and a dipole correction. Its crystals share one plane lattice, at which each bulk was relaxed along the normal. Each lead's outer planes keep that bulk's spacing, and the upper ones move as one block. The rest was relaxed with 8 k-points in the plane and 0.2 eV of Gaussian smearing, without spin.", "search": "The learned potentials PET-MAD-XS and PET-MAD proposed forms, in 585 relaxations and short anneals. Those varied each crystal's translation and twin, and the number of each lead's atoms at its face (by whole formula units), which come from or go to its bulk. 2 of 2 independent searches ended within 0.01 J/m² of PET-MAD's lowest. r²SCAN relaxed 6 forms, and the lowest that kept both leads' crystals whole is given, whose start PET-MAD had put 0.07 J/m² over its own. The faces, their terminations and orientation, and the repeat were chosen, and not searched. The interfaces were kept sharp, so mixing and reaction weren't tried. A separate search, which let N move, follows the structure.", "resistance": "Landauer transmission at zero bias between two semi-infinite perfect crystals, from plane-wave PAW DFT in our DFT code, in r²SCAN, PBEsol, LAK (the meta-GGA of Lebeda, Aschebrock and Kümmel) and PBEsol+SOC (with spin–orbit coupling), all on one structure. The junction's potential comes from a slab of 365 atoms, with about 15 Å or more of each crystal, k-points that span 38 Å or more, a Gaussian smearing of 0.1 eV and no search for lower electronic states. Each crystal's potential comes from a bulk run of its own. The plane waves fade out smoothly around 510 eV in r²SCAN, 480 eV in PBEsol, 570 eV in LAK and 480 eV in PBEsol+SOC. The conductance per area, G, is averaged over the electrons' energies at 300 K, with the atoms at rest, and is summed over 52 inequivalent k-points in r²SCAN, on a fixed mesh of 10×10. With G₁ and G₂ the perfect crystals' ballistic conductances, the specific resistance is 1/G − (1/G₁ + 1/G₂)/2, a formula that takes the arriving electrons' directions to be randomised. 1 fΩ m² is 10⁻¹⁵ Ω m².", "adhesion": "The work of adhesion parts two materials. A bare lead is left with a perfect, pure face, for which any atoms come from or go to its bulk. Each half keeps the stack's plane lattice, and was shaken and relaxed by r²SCAN, with no search for reconstructions. The energies are single points with 16 k-points and 0.15 eV of smearing, extrapolated to none, each with a search for lower electronic states, which tries other magnetic orders in r²SCAN only. PBEsol and RPBE use r²SCAN's structures, scaled evenly to their own mean volume of the two leads."}, "checks_and_errors": {"resistance": "This method missed its lab check. On sharp joins of 27 pairs of elemental metals, the main method differed from the resistances measured in cold, mostly sputtered multilayers by a factor of 1.8 on average, with 16 too high, and several off by over threefold. A magnet counted by a quarter of the sum of its two spins' resistances. Without the 4 pairs that mix most in those samples the mean factor was 1.6. Where two pairs' measurements differ by over 75%, it ordered them rightly 83% of the time. Through a layer of h-BN it was many orders of magnitude under the one measurement, whose transferred sheet may not have been in clean contact. We found no usable measurement for a conducting liner, a residue or a compound's join. As a second code, SIESTA with TBtrans repeated 88 of our smaller junctions in PBEsol, on the same structures and by the same formula. Of those, 53 had a liner or residue, and 81 were drawn at random. It gave no result on 2 more. It hadn't finished 2 more. Our DFT code's whole resistance differed from SIESTA's by a median 1.9%, and by at most 17%.", "adhesion": "Works of adhesion missed our lab check, on 12 similar pairs, nearly all with Cu. Clean cells at 0 K differed from the measurements, most of which were made hot, by 99% of their size on average (10 too high).", "our_tests_of_these_stacks": "In 12 stacks, longer leads with refined k-points moved the resistance by under 4%, but by 9% through graphene. In eight, denser k-points moved the work by under 1%. Relaxing 4 Å more of each lead moved the work by up to 3%, and the resistance by up to 4% in six joins and by 5, 9 and 21% through three crystalline films. In 12 joins drawn at random, a search of twice the effort from another seed found a form over 0.01 J/m² lower once, by 0.02 J/m². Another orientation can change both values far more. ", "limits": "A real join is often rough, mixed or contaminated. A small repeat has no widely spaced misfit dislocations, and fixes the crystals' orientation and strain. Rock-salt TaN is an exception to that test of the relaxed depth. The given work keeps TaN's Ta face ideal, both in the stack and bare, though the bare face is only a local minimum. "}, "layers_in_r²SCAN": {"lower TaN": {"crystal": "rock salt", "surface_cells": 13, "principal_strains_in_the_plane_percent": [0.4, 0.4], "strain_along_the_normal_percent": -0.6}, "upper Al": {"crystal": "fcc", "surface_cells": 16, "principal_strains_in_the_plane_percent": [-0.4, -0.4], "strain_along_the_normal_percent": 0.3, "least_angle_between_its_closest_rows_of_metal_atoms_and_those_of_the_crystal_below_deg": 14}, "atoms_added_to_the_lower_and_the_upper_lead's_perfect_face": [0, 0]}, "resistance": {"by_method": {"r²SCAN": {"conductance_per_fOhm_m2": 0.4761, "perfect_crystal's_ballistic_conductance_per_fOhm_m2": {"lower TaN": 1.67, "upper Al": 1.42}, "percent_of_channels_reflected": {"lower TaN": 71.5, "upper Al": 66.4}, "percent_that_must_reflect_for_want_of_a_channel_at_the_same_wavevector_of_this_cell": {"lower TaN": 16.0, "upper Al": 1.0}, "change_in_the_resistance_on_every_other_k_point_percent": -0.2}, "PBEsol": {"conductance_per_fOhm_m2": 0.4972, "perfect_crystal's_ballistic_conductance_per_fOhm_m2": {"lower TaN": 1.68, "upper Al": 1.48}, "percent_of_channels_reflected": {"lower TaN": 70.3, "upper Al": 66.4}, "percent_that_must_reflect_for_want_of_a_channel_at_the_same_wavevector_of_this_cell": {"lower TaN": 12.0, "upper Al": 0.0}, "change_in_the_resistance_on_every_other_k_point_percent": 0.2}, "LAK": {"conductance_per_fOhm_m2": 0.4695, "perfect_crystal's_ballistic_conductance_per_fOhm_m2": {"lower TaN": 1.67, "upper Al": 1.39}, "percent_of_channels_reflected": {"lower TaN": 71.9, "upper Al": 66.2}, "percent_that_must_reflect_for_want_of_a_channel_at_the_same_wavevector_of_this_cell": {"lower TaN": 17.0, "upper Al": 0.0}, "change_in_the_resistance_on_every_other_k_point_percent": 0.1}, "PBEsol+SOC": {"conductance_per_fOhm_m2": 0.4791, "perfect_crystal's_ballistic_conductance_per_fOhm_m2": {"lower TaN": 1.57, "upper Al": 1.48}, "percent_of_channels_reflected": {"lower TaN": 69.5, "upper Al": 67.6}, "percent_that_must_reflect_for_want_of_a_channel_at_the_same_wavevector_of_this_cell": {"lower TaN": 7.0, "upper Al": 1.0}, "change_in_the_resistance_on_every_other_k_point_percent": 0.7}}, "range_across_methods_as_percent_of_their_mean": 6.7, "what_it_adds_to_a_via_of_10_by_10_nm_in_r²SCAN_ohm": 14.5, "specific_resistance_if_the_join_scattered_every_electron_at_random_from_r²SCAN's_leads_fOhm_m2": 0.652, "from_a_separate_search_with_only_the_TaN's_outer_two_planes_free": {"form": "It's that search's lowest form with whole leads, and its interface may differ from the given form's.", "atoms_added_to_the_lower_and_the_upper_lead's_perfect_face": [0, -1]}}, "adhesion": {"lower TaN | upper Al": {"work_of_adhesion_J_m2": {"r²SCAN": 3.58, "PBEsol": 3.61, "RPBE": 3.02}, "work_functions_of_the_parted_faces_in_r²SCAN_eV": {"lower half": 4.95, "upper half": 4.13}}}, "other_low_forms": [{"r²SCAN_energy_over_the_given_form_J_m2": 0.006, "atoms_added_to_the_lower_and_the_upper_lead's_perfect_face": [0, -3], "doubts": ["Some of these results are doubtful; see the notes after them."], "notes_on_the_results": {"doubts": ["In r²SCAN: a crystal's potential in the slab strays from its bulk's by over 0.15 eV somewhere, so the slab may be too short."]}}], "with_copper_for_comparison": {"Ta-terminated rock-salt TaN(111) | Cu(111)": {"work_of_adhesion_J_m2": {"r²SCAN": 3.99, "PBEsol": 4.25, "RPBE": 3.27}, "notes": ["These values are for the TaN's ideal Ta face. The lowest form that we found with N moved out from beneath such a face (2 N, where each plane has 9 sites) is 0.26 J/m² lower in r²SCAN (6% of that interface's work). Its resistance in fΩ m² is 1.72 in r²SCAN, 1.6 in PBEsol and 1.77 in LAK. Parting that form where it has such N takes 3.04 J/m² in r²SCAN, counted to bare TaN that keeps the moved N, and not to the ideal bare face, which mostly lies higher.", "It's that search's lowest form with whole leads, and its interface may differ from the given form's."]}, "Cu(111) | Al(111)": {"work_of_adhesion_J_m2": {"r²SCAN": 2.55, "PBEsol": 2.68, "RPBE": 1.96}}}, "bonds_and_charges_in_r²SCAN": {"lower TaN | upper Al": {"spacing_of_the_two_first_layers_A": 2.32, "their_ranges_of_heights_A": [0.14, 0.35], "pairs_of_the_two_materials": {"N-Al": {"shortest_A": 3.55}, "Ta-Al": {"shortest_A": 2.64, "within_3.19_A": {"per_nm2": 33.7, "mean_A": 2.85}}}, "atoms_at_the_interface": {"lower TaN": {"Ta": {"atoms": 13}}, "upper Al": {"Al": {"atoms": 16}}}}, "the leads' deeper relaxed planes": {"lower TaN": {"N": {"atoms": 26}, "Ta": {"atoms": 26}}, "upper Al": {"Al": {"atoms": 32}}}}, "notes": ["These values are for the TaN's ideal Ta face. The lowest form that we found with N moved out from beneath such a face (5 N, where each plane has 13 sites) is 0.40 J/m² lower in r²SCAN (11% of that interface's work). Its resistance in fΩ m² is 1.66 in r²SCAN, 1.55 in PBEsol and 1.7 in LAK. Parting that form where it has such N takes 2.52 J/m² in r²SCAN, counted to bare TaN that keeps the moved N, and not to the ideal bare face, which mostly lies higher.", "In r²SCAN, PBEsol, LAK and PBEsol+SOC: a crystal's potential in the slab strays from its bulk's by over 0.15 eV somewhere, so the slab may be too short."], "structure": {"about": "The relaxed slab. Its first 39 atoms and its next 32 are perfect crystal, which the lower and the upper lead continue.", "cell_A": [[11.2539, 0.0, 0.0], [-5.627, 9.7462, 0.0], [0.0, 0.0, 34.0]], "atoms_A": [["N", 7.358, 3.749, 9.024], ["N", 6.493, 6.747, 9.024], ["N", 0.0, 0.0, 9.024], ["N", -0.866, 2.999, 9.024], ["N", -1.731, 5.998, 9.024], ["N", -2.597, 8.996, 9.024], ["N", 2.164, 2.249, 9.024], ["N", 1.299, 5.248, 9.024], ["N", 0.433, 8.247, 9.024], ["N", 5.194, 1.499, 9.024], ["N", 4.328, 4.498, 9.024], ["N", 3.463, 7.497, 9.024], ["N", 8.224, 0.75, 9.024], ["Ta", 5.627, 3.249, 7.762], ["Ta", 4.761, 6.248, 7.762], ["Ta", 3.896, 9.246, 7.762], ["Ta", 8.657, 2.499, 7.762], ["Ta", 7.791, 5.498, 7.762], ["Ta", -4.328, 8.497, 7.762], ["Ta", 0.433, 1.749, 7.762], ["Ta", -0.433, 4.748, 7.762], ["Ta", -1.299, 7.747, 7.762], ["Ta", 3.463, 1.0, 7.762], ["Ta", 2.597, 3.998, 7.762], ["Ta", 1.731, 6.997, 7.762], ["Ta", 6.493, 0.25, 7.762], ["N", 6.06, 4.998, 6.5], ["N", 5.194, 7.997, 6.5], ["N", 9.955, 1.25, 6.5], ["N", -2.164, 4.248, 6.5], ["N", -3.03, 7.247, 6.5], ["N", 1.731, 0.5, 6.5], ["N", 0.866, 3.499, 6.5], ["N", 0.0, 6.497, 6.5], ["N", -0.866, 9.496, 6.5], ["N", 3.896, 2.749, 6.5], ["N", 3.03, 5.748, 6.5], ["N", 2.164, 8.747, 6.5], ["N", 6.925, 1.999, 6.5], ["Al", 8.507, 4.075, 24.763], ["Al", 0.066, 4.075, 24.763], ["Al", 2.88, 4.075, 24.763], ["Al", 5.693, 4.075, 24.763], ["Al", 7.1, 1.639, 24.763], ["Al", 9.914, 1.639, 24.763], ["Al", 1.473, 1.639, 24.763], ["Al", 4.287, 1.639, 24.763], ["Al", 0.066, 8.948, 24.763], ["Al", 2.88, 8.948, 24.763], ["Al", 5.693, 8.948, 24.763], ["Al", -2.747, 8.948, 24.763], ["Al", -1.34, 6.512, 24.763], ["Al", 1.473, 6.512, 24.763], ["Al", 4.287, 6.512, 24.763], ["Al", 7.1, 6.512, 24.763], ["Al", 7.1, 3.263, 27.076], ["Al", -1.34, 3.263, 27.076], ["Al", 1.473, 3.263, 27.076], ["Al", 4.287, 3.263, 27.076], ["Al", 5.693, 0.827, 27.076], ["Al", 8.507, 0.827, 27.076], ["Al", 0.066, 0.827, 27.076], ["Al", 2.88, 0.827, 27.076], ["Al", -1.34, 8.136, 27.076], ["Al", 1.473, 8.136, 27.076], ["Al", 4.287, 8.136, 27.076], ["Al", -4.154, 8.136, 27.076], ["Al", -2.747, 5.7, 27.076], ["Al", 0.066, 5.7, 27.076], ["Al", 2.88, 5.7, 27.076], ["Al", 5.693, 5.7, 27.076], ["Ta", 3.825, 9.365, 15.415], ["Ta", 8.493, 2.588, 15.396], ["Ta", 7.55, 5.508, 15.485], ["Ta", -4.449, 8.535, 15.4], ["Ta", 0.158, 1.906, 15.485], ["Ta", -0.717, 4.948, 15.491], ["Ta", -1.526, 7.906, 15.455], ["Ta", 3.193, 1.06, 15.434], ["Ta", 2.178, 4.226, 15.512], ["Ta", 1.569, 7.193, 15.376], ["Ta", 6.355, 0.314, 15.454], ["Ta", 5.37, 3.153, 15.426], ["Ta", 4.688, 6.255, 15.449], ["N", 9.824, 1.286, 14.027], ["N", -2.376, 4.4, 14.2], ["N", -3.131, 7.254, 14.087], ["N", 1.411, 0.661, 14.246], ["N", 0.688, 3.535, 14.091], ["N", -0.298, 6.595, 14.234], ["N", -0.967, 9.548, 14.109], ["N", 3.531, 2.9, 14.338], ["N", 2.966, 5.722, 14.179], ["N", 2.042, 9.011, 14.104], ["N", 6.743, 2.055, 14.14], ["N", 5.966, 5.007, 14.077], ["N", 4.966, 8.04, 14.185], ["Ta", 8.057, 0.98, 12.783], ["Ta", 7.355, 3.673, 12.814], ["Ta", 6.329, 6.977, 12.883], ["Ta", 5.564, 9.679, 12.811], ["Ta", -1.106, 3.162, 12.936], ["Ta", -1.851, 5.964, 12.769], ["Ta", -2.804, 9.212, 12.945], ["Ta", 2.123, 2.187, 12.886], ["Ta", 1.112, 5.446, 12.965], ["Ta", 0.38, 8.151, 12.927], ["Ta", 4.925, 1.669, 12.934], ["Ta", 4.253, 4.342, 12.931], ["Ta", 3.179, 7.525, 13.054], ["N", 8.739, 2.562, 11.399], ["N", 7.543, 5.554, 11.719], ["N", -4.247, 8.524, 11.487], ["N", 0.28, 1.849, 11.82], ["N", -0.371, 4.731, 11.552], ["N", -1.471, 7.88, 11.787], ["N", 3.46, 0.973, 11.472], ["N", 2.402, 4.1, 11.763], ["N", 1.747, 7.006, 11.506], ["N", 6.262, 0.284, 11.812], ["N", 5.634, 3.292, 11.522], ["N", 4.577, 6.273, 11.844], ["N", 3.738, 9.242, 11.685], ["Ta", 6.929, 1.889, 10.398], ["Ta", 5.857, 5.18, 10.383], ["Ta", 5.163, 7.969, 10.414], ["Ta", 10.036, 1.188, 10.343], ["Ta", -2.231, 4.455, 10.429], ["Ta", -2.995, 7.142, 10.335], ["Ta", 1.594, 0.653, 10.387], ["Ta", 0.867, 3.344, 10.341], ["Ta", -0.116, 6.631, 10.399], ["Ta", -0.793, 9.397, 10.34], ["Ta", 3.774, 2.893, 10.387], ["Ta", 3.126, 5.68, 10.349], ["Ta", 1.999, 8.907, 10.379], ["Al", 1.42, 6.152, 17.799], ["Al", 4.131, 6.625, 18.026], ["Al", 6.909, 6.811, 17.728], ["Al", -1.435, 6.402, 17.747], ["Al", 0.165, 3.817, 17.775], ["Al", 3.163, 4.077, 17.972], ["Al", 5.859, 4.405, 17.733], ["Al", 8.591, 4.094, 17.721], ["Al", 9.784, 1.599, 17.705], ["Al", 1.681, 1.69, 17.735], ["Al", 4.496, 1.698, 17.726], ["Al", 7.109, 1.762, 17.705], ["Al", 2.606, 8.869, 17.734], ["Al", 5.469, 9.082, 17.704], ["Al", -2.775, 9.021, 17.677], ["Al", -0.011, 8.712, 17.708], ["Al", 0.061, 5.675, 20.1], ["Al", 2.856, 5.691, 20.191], ["Al", 5.699, 5.736, 20.133], ["Al", -2.742, 5.728, 20.063], ["Al", -1.337, 3.244, 20.062], ["Al", 1.5, 3.222, 20.113], ["Al", 4.326, 3.244, 20.171], ["Al", 7.104, 3.308, 20.045], ["Al", 8.453, 0.829, 20.044], ["Al", 0.058, 0.81, 20.047], ["Al", 2.885, 0.806, 20.101], ["Al", 5.669, 0.828, 20.063], ["Al", 1.432, 8.114, 20.089], ["Al", 4.261, 8.182, 20.149], ["Al", -4.151, 8.16, 20.102], ["Al", -1.352, 8.141, 20.105], ["Al", -1.36, 4.886, 22.424], ["Al", 1.447, 4.886, 22.461], ["Al", 4.291, 4.88, 22.461], ["Al", 7.102, 4.877, 22.441], ["Al", 8.502, 2.45, 22.41], ["Al", 0.053, 2.455, 22.429], ["Al", 2.873, 2.44, 22.453], ["Al", 5.71, 2.43, 22.451], ["Al", 7.105, 0.015, 22.424], ["Al", 9.915, 0.043, 22.44], ["Al", 1.473, 0.024, 22.434], ["Al", 4.289, 0.014, 22.436], ["Al", 0.054, 7.331, 22.44], ["Al", 2.877, 7.341, 22.462], ["Al", 5.702, 7.334, 22.447], ["Al", -2.753, 7.326, 22.431]]}, "forms_with_N_moved_into_an_interface": {"method": "A separate search moved N from the plane just beneath the Ta face into the interface, and left vacancies. An N counts as moved if it ends beyond the outer Ta plane's mean height. In 270 relaxations, the learned potentials PET-MAD-XS and PET-MAD varied how many moved, their places and the crystals' translation. r²SCAN relaxed their lowest form for 4 counts of moved N. N wasn't taken from deeper planes or dissolved in a neighbour, so a lower form may well exist, and no barrier was calculated. The single points, transmissions and partings are made as for the given form, and the last two only where this one is lower.", "r²SCAN_energy_over_the_lowest_ideal_form_on_the_relaxations'_k_points_J_m2": {"1 N": -0.13, "4 N": -0.34, "5 N": -0.4, "6 N": -0.34}, "the_lowest": {"form": "At lower TaN | upper Al, 5 N, for a plane's 13, lie 1.2 to 1.3 Å beyond the mean height of the TaN's outer Ta plane, and 1.9 to 2.0 Å from the nearest atom (Al) of the other material.", "single_point_energy_over_the_given_form_J_m2": {"r²SCAN": -0.4, "PBEsol": -0.33, "RPBE": -0.39}, "work_of_adhesion_with_the_moved_N_left_on_the_TaN_J_m2": {"lower TaN | upper Al": {"r²SCAN": 2.52, "PBEsol": 2.73, "RPBE": 1.98}}, "notes": ["Its work is counted to a bare face that keeps that N, whereas the given form's is counted to the ideal one. So it can be the smaller though this stack is lower, and a cut that takes the N from the TaN wasn't tried.", "The TaN's distortion and the other material's face can change too, so the changes in energy and resistance needn't be the moved N's alone."], "structure": {"about": "The relaxed slab. Its first 39 atoms and its next 32 are perfect crystal, which the lower and the upper lead continue.", "cell_A": [[11.2539, 0.0, 0.0], [-5.627, 9.7462, 0.0], [0.0, 0.0, 34.0]], "atoms_A": [["N", 7.358, 3.749, 9.024], ["N", 6.493, 6.747, 9.024], ["N", 0.0, 0.0, 9.024], ["N", -0.866, 2.999, 9.024], ["N", -1.731, 5.998, 9.024], ["N", -2.597, 8.996, 9.024], ["N", 2.164, 2.249, 9.024], ["N", 1.299, 5.248, 9.024], ["N", 0.433, 8.247, 9.024], ["N", 5.194, 1.499, 9.024], ["N", 4.328, 4.498, 9.024], ["N", 3.463, 7.497, 9.024], ["N", 8.224, 0.75, 9.024], ["Ta", 5.627, 3.249, 7.762], ["Ta", 4.761, 6.248, 7.762], ["Ta", 3.896, 9.246, 7.762], ["Ta", 8.657, 2.499, 7.762], ["Ta", 7.791, 5.498, 7.762], ["Ta", -4.328, 8.497, 7.762], ["Ta", 0.433, 1.749, 7.762], ["Ta", -0.433, 4.748, 7.762], ["Ta", -1.299, 7.747, 7.762], ["Ta", 3.463, 1.0, 7.762], ["Ta", 2.597, 3.998, 7.762], ["Ta", 1.731, 6.997, 7.762], ["Ta", 6.493, 0.25, 7.762], ["N", 6.06, 4.998, 6.5], ["N", 5.194, 7.997, 6.5], ["N", 9.955, 1.25, 6.5], ["N", -2.164, 4.248, 6.5], ["N", -3.03, 7.247, 6.5], ["N", 1.731, 0.5, 6.5], ["N", 0.866, 3.499, 6.5], ["N", 0.0, 6.497, 6.5], ["N", -0.866, 9.496, 6.5], ["N", 3.896, 2.749, 6.5], ["N", 3.03, 5.748, 6.5], ["N", 2.164, 8.747, 6.5], ["N", 6.925, 1.999, 6.5], ["Al", -1.437, 4.247, 24.769], ["Al", 1.376, 4.247, 24.769], ["Al", 4.19, 4.247, 24.769], ["Al", 7.003, 4.247, 24.769], ["Al", 8.41, 1.81, 24.769], ["Al", -0.031, 1.81, 24.769], ["Al", 2.783, 1.81, 24.769], ["Al", 5.596, 1.81, 24.769], ["Al", 1.376, 9.12, 24.769], ["Al", 4.19, 9.12, 24.769], ["Al", -4.251, 9.12, 24.769], ["Al", -1.437, 9.12, 24.769], ["Al", -0.031, 6.684, 24.769], ["Al", 2.783, 6.684, 24.769], ["Al", 5.596, 6.684, 24.769], ["Al", -2.844, 6.684, 24.769], ["Al", 8.41, 3.435, 27.082], ["Al", -0.031, 3.435, 27.082], ["Al", 2.783, 3.435, 27.082], ["Al", 5.596, 3.435, 27.082], ["Al", 7.003, 0.998, 27.082], ["Al", 9.817, 0.998, 27.082], ["Al", 1.376, 0.998, 27.082], ["Al", 4.19, 0.998, 27.082], ["Al", -0.031, 8.308, 27.082], ["Al", 2.783, 8.308, 27.082], ["Al", 5.596, 8.308, 27.082], ["Al", -2.844, 8.308, 27.082], ["Al", -1.437, 5.871, 27.082], ["Al", 1.376, 5.871, 27.082], ["Al", 4.19, 5.871, 27.082], ["Al", 7.003, 5.871, 27.082], ["Ta", 3.81, 9.271, 15.314], ["Ta", 8.683, 2.603, 15.277], ["Ta", 7.861, 5.521, 15.348], ["Ta", -4.393, 8.453, 15.355], ["Ta", 0.43, 1.78, 15.405], ["Ta", -0.378, 4.823, 15.281], ["Ta", -1.304, 7.727, 15.309], ["Ta", 3.515, 1.033, 15.389], ["Ta", 2.66, 4.0, 15.332], ["Ta", 1.773, 6.935, 15.381], ["Ta", 6.474, 0.288, 15.326], ["Ta", 5.742, 3.357, 15.298], ["Ta", 4.75, 6.271, 15.272], ["N", 9.876, 1.271, 16.524], ["N", -2.132, 4.292, 14.022], ["N", -3.049, 7.272, 14.069], ["N", 1.768, 0.521, 14.172], ["N", 0.926, 3.476, 14.102], ["N", 3.189, 5.682, 16.588], ["N", -0.853, 9.486, 14.1], ["N", 4.078, 2.812, 16.607], ["N", 3.025, 5.745, 13.99], ["N", 2.109, 8.713, 14.114], ["N", 6.972, 2.002, 16.501], ["N", 6.108, 5.071, 14.05], ["N", 5.034, 8.022, 16.497], ["Ta", 8.216, 0.846, 12.939], ["Ta", 7.345, 3.642, 12.908], ["Ta", 6.359, 6.919, 12.936], ["Ta", 11.166, 0.005, 13.008], ["Ta", -0.861, 2.84, 12.943], ["Ta", -1.59, 6.059, 12.934], ["Ta", -2.594, 9.025, 12.913], ["Ta", 2.415, 2.305, 13.002], ["Ta", 1.163, 5.377, 12.941], ["Ta", 0.413, 8.068, 12.973], ["Ta", 5.27, 1.578, 12.961], ["Ta", 4.328, 4.362, 12.904], ["Ta", 3.618, 7.593, 12.922], ["N", 8.686, 2.529, 11.533], ["N", 7.782, 5.561, 11.817], ["N", -4.256, 8.606, 11.635], ["N", 0.548, 1.755, 11.782], ["N", -0.46, 4.681, 11.594], ["N", -1.344, 7.801, 11.57], ["N", 3.498, 0.978, 11.586], ["N", 2.493, 4.036, 11.713], ["N", 1.848, 7.052, 11.641], ["N", 6.471, 0.18, 11.786], ["N", 5.659, 3.289, 11.524], ["N", 4.732, 6.184, 11.578], ["N", 3.849, 9.277, 11.55], ["Ta", 6.883, 1.865, 10.334], ["Ta", 6.24, 5.077, 10.334], ["Ta", 5.311, 8.006, 10.355], ["Ta", 10.104, 1.259, 10.364], ["Ta", -2.277, 4.392, 10.343], ["Ta", -3.106, 7.12, 10.33], ["Ta", 1.605, 0.613, 10.333], ["Ta", 0.893, 3.413, 10.326], ["Ta", 0.077, 6.538, 10.338], ["Ta", -0.693, 9.512, 10.323], ["Ta", 3.82, 2.815, 10.354], ["Ta", 2.97, 5.648, 10.354], ["Ta", 2.018, 8.835, 10.324], ["Al", 2.609, 6.569, 18.115], ["Al", 5.886, 6.946, 17.839], ["Al", -2.764, 6.968, 17.617], ["Al", -0.086, 6.609, 17.596], ["Al", 0.938, 4.126, 17.646], ["Al", 4.268, 4.484, 17.7], ["Al", 6.914, 4.498, 17.722], ["Al", -1.733, 4.324, 17.601], ["Al", -0.224, 1.734, 18.057], ["Al", 2.628, 2.146, 17.757], ["Al", 5.52, 1.888, 17.747], ["Al", 8.336, 1.514, 17.803], ["Al", 4.241, 8.946, 18.073], ["Al", -3.964, 9.508, 17.788], ["Al", -1.206, 9.234, 17.643], ["Al", 1.543, 8.836, 17.673], ["Al", 1.266, 5.809, 20.198], ["Al", 4.227, 5.901, 20.152], ["Al", 7.019, 5.903, 20.144], ["Al", -1.483, 5.882, 19.974], ["Al", -0.087, 3.434, 20.163], ["Al", 2.774, 3.509, 20.057], ["Al", 5.606, 3.474, 20.036], ["Al", 8.393, 3.424, 19.979], ["Al", 9.766, 0.96, 20.24], ["Al", 1.401, 1.031, 20.195], ["Al", 4.195, 1.047, 20.045], ["Al", 6.98, 0.988, 20.099], ["Al", 2.744, 8.279, 20.253], ["Al", 5.659, 8.319, 20.222], ["Al", -2.809, 8.352, 20.052], ["Al", -0.013, 8.307, 20.026], ["Al", -0.067, 5.069, 22.489], ["Al", 2.782, 5.066, 22.449], ["Al", 5.605, 5.051, 22.452], ["Al", -2.841, 5.058, 22.415], ["Al", -1.462, 2.639, 22.465], ["Al", 1.381, 2.65, 22.472], ["Al", 4.19, 2.634, 22.408], ["Al", 6.994, 2.631, 22.411], ["Al", 8.372, 0.194, 22.502], ["Al", -0.027, 0.196, 22.494], ["Al", 2.802, 0.197, 22.444], ["Al", 5.575, 0.192, 22.422], ["Al", 1.333, 7.493, 22.481], ["Al", 4.194, 7.495, 22.485], ["Al", -4.229, 7.497, 22.483], ["Al", -1.442, 7.503, 22.41]]}}}, "run_times": ["r²SCAN relaxation of a bulk crystal, in our DFT code, 2 runs (1 to 2 atoms): 4 to 6 s each on 8 vCPUs (AMD EPYC).", "r²SCAN relaxation of the bulk crystals on their common plane lattice, in our DFT code (2 atoms): 18 s on 16 vCPUs (AMD EPYC).", "search for the stack's forms with the learned potentials PET-MAD-XS and PET-MAD, 4 runs (181 atoms): 1,105 to 3,032 s each on 16 vCPUs (AMD EPYC).", "r²SCAN relaxation of the stack, in our DFT code, 11 runs (181 to 184 atoms): 437 to 1,701 s each on 32 vCPUs (AMD EPYC, AMD EPYC 9755, Intel Xeon).", "r²SCAN single point of a strained bulk crystal, in our DFT code (1 atoms): 12 s on 16 vCPUs (Intel Xeon 6975P-C).", "r²SCAN relaxation of the stack, in our DFT code, 5 runs (181 to 184 atoms): 47 to 61 s each on one H100.", "r²SCAN single point, in our DFT code, 5 runs (104 to 184 atoms): 74 to 82 s each on one H100.", "r²SCAN single point, in our DFT code, 2 runs (104 to 184 atoms): 1,481 to 1,994 s each on 32 vCPUs (AMD EPYC, AMD EPYC 9755).", "r²SCAN relaxation of one of the parted halves, in our DFT code, 2 runs (80 to 104 atoms): 51 to 1,225 s each on 16 vCPUs (Intel Xeon, Intel Xeon 6975P-C).", "r²SCAN single point, in our DFT code, in which at least one calculation stopped for want of memory, 2 runs: 506 to 1,202 s each on 16 vCPUs (AMD EPYC, Intel Xeon).", "PBEsol relaxation of a bulk crystal, in our DFT code (2 atoms): 12 s on 16 vCPUs (AMD EPYC).", "PBEsol relaxation of a bulk crystal, in our DFT code (1 atoms): 5 s on 8 vCPUs (AMD EPYC).", "PBEsol single point, in our DFT code, in which at least one calculation stopped for want of memory, 2 runs: 249 to 287 s each on 16 vCPUs (AMD EPYC).", "PBEsol single point, in our DFT code, 4 runs (104 to 184 atoms): 37 to 54 s each on one H100.", "RPBE relaxation of a bulk crystal, in our DFT code (2 atoms): 11 s on 16 vCPUs (AMD EPYC).", "RPBE relaxation of a bulk crystal, in our DFT code (1 atoms): 5 s on 8 vCPUs (AMD EPYC).", "RPBE single point, in our DFT code, in which at least one calculation stopped for want of memory, 2 runs: 290 to 390 s each on 16 vCPUs (AMD EPYC, Intel Xeon).", "RPBE single point, in our DFT code (104 atoms): 679 s on 32 vCPUs (Intel Xeon).", "r²SCAN single point, in our DFT code, 2 runs (80 atoms): 177 to 317 s each on 16 vCPUs (AMD EPYC, Intel Xeon 6975P-C).", "PBEsol single point, in our DFT code, 2 runs (80 atoms): 88 to 123 s each on 16 vCPUs (AMD EPYC).", "RPBE single point, in our DFT code, 2 runs (80 atoms): 99 to 138 s each on 16 vCPUs (AMD EPYC).", "RPBE single point, in our DFT code, 3 runs (104 to 184 atoms): 42 to 57 s each on one H100.", "r²SCAN transmission in our DFT code, 5 runs (324 to 365 atoms): 196 to 262 s each on one H100.", "PBEsol transmission in our DFT code, 3 runs (325 to 365 atoms): 181 to 211 s each on one H100.", "LAK transmission in our DFT code, 3 runs (325 to 365 atoms): 222 to 270 s each on one H100.", "transmission in our DFT code, with no result as it ran out of memory, 2 runs: 155 to 254 s each on one H100.", "PBEsol+SOC transmission in our DFT code, in which at least one calculation stopped for want of memory, 2 runs: 3 to 5 s each on 32 vCPUs (AMD EPYC, Intel Xeon).", "PBEsol+SOC transmission in our DFT code, 2 runs (325 to 365 atoms): 1,829 to 2,273 s each on one H100.", "search for forms with N moved into an interface with the learned potentials PET-MAD-XS and PET-MAD (184 atoms): 776 s on 16 vCPUs (Intel Xeon).", "r²SCAN relaxation of one of the parted halves, in our DFT code, 2 runs (80 to 104 atoms): 9 to 21 s each on one H100."]}